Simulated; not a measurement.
{"formula": "CaFe3Ti4O12", "space_group": "Im-3", "property": "magnetic ground state among collinear orders", "method": {"name": "r²SCAN+U (U = 2.5 eV on Fe and 1.4 eV on Ti)", "program": "dft", "known_error": "On oxides and halides with a U in our tests, it told rightly whether a magnet has a net moment or is an antiferromagnet in 158 of 184, missed measured ordered moments by 0.3 μB on average, and gave an order to 10 of 11 that really have none."}, "notes": ["The moments are spins alone, and a site's is that within a sphere whose radius is about 0.4 of its atom's shortest bond.", "The measured crystal that matches it was made under high pressure, and may be only metastable at normal pressure.", "In our tests on oxides, the gap in r²SCAN with a U missed measured ones by 0.5 eV on average, and was about as often too wide as too narrow."], "caution": "Some of these results are doubtful; see the notes after them.", "values": {"magnetic_order": "ferromagnetic", "kind_of_order_is_decided_in_this_method": false, "net_moment_μB_per_formula_unit": 12.0, "magnetisation_T": 0.67, "site_moments_μB": {"Fe": 3.42, "Ti": 0.03, "O": 0.04}, "list_of_orders": [{"order": "parallel spins", "energy_meV_per_magnetic_atom": 0}, {"order": "spins opposed in all of the Fe–Fe pairs at 3.74 Å and none at 5.29 Å", "energy_meV_per_magnetic_atom": 0.3}, {"order": "spins opposed in 2/3 of the Fe–Fe pairs at 3.74 Å and half at 5.29 Å", "energy_meV_per_magnetic_atom": 0.5}, {"order": "spins opposed in 2/3 of the Fe–Fe pairs at 3.74 Å and 2/3 at 5.29 Å", "energy_meV_per_magnetic_atom": 1.2}]}, "measured": ["Measured: ordered moment 3.78 μB (for Fe, 1.5 K, neutron powder diffraction)."], "structure": {"cell": {"a": 7.48}, "sites": [["Ca", "2a", 0, 0, 0], ["Fe", "6b", 0, 0.5, 0.5], ["Ti", "8c", 0.25, 0.25, 0.25], ["O", "24g", 0, 0.1883, 0.2985]], "relaxed_in": "r²SCAN+U (U = 2.5 eV on Fe and 1.4 eV on Ti)", "starting_structure": "a measured one from the Crystallography Open Database"}, "ground_state": {"method": "r²SCAN+U", "program": "dft", "energy_above_hull_meV_per_atom": 29}, "notes_on_the_results": {"notes": ["By their coarse meshes of k-points, the list's energies can be several meV off.", "The magnetic order is undecided, since the lowest states are too close to rank with confidence. One of them has opposed spins and no net moment, and the values are for another.", "This is the lowest state found from six collinear starts. The list's distances and energies, per Fe, are from rougher runs with fewer k-points, on the structure relaxed from parallel spins. With the full k-points, and relaxed only where that promised a gain, the best other state lies 0.4 meV per Fe higher. The gap depends on the order: in r²SCAN+U and on the same k-points, another state, with opposed spins and no net moment, has a gap that is 0.12 eV wider. The list leaves out further states, from +1.6 up.", "The electrons with a U may settle in several states, and this is the lowest that a search found in this cell."]}}